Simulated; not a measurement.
{"formula": "TiMnCo2", "space_group": "P4/mmm", "property": "orbital make-up of the electronic states", "method": {"name": "r²SCAN, with Löwdin's projections of the states", "program": "our DFT code", "known_error": "In our tests on 61 crystals, our DFT code and VASP agreed within 0.05 eV on a centre and 1 point on a share nine times in ten, but another choice of orbitals often changes a share by 10 to 60% of itself, and typically moves a centre by 0.1 eV, or by 0.3 for an early metal's d and 0.7 for a metal's p."}, "notes": ["Our DFT code projects the states on free atoms' orbitals, made orthogonal by Löwdin's method, and our own script averages over energy, so counts and shares are approximate.", "A shell's centre is the mean energy of the middle 80% of its filled states, over all its element's atoms, and its marks are the means around their 10% and 90% points. Its count includes its share of the bonds, so a formally empty shell has one too.", "Energies are from the Fermi level, and states are counted down to −12 eV, or −17 for Ti 3d. A shell may have gaps between its marks, so its centre is a mean and needn't be a level. Weight in a distant band can pull a mark far out, and the centre too.", "Densities of states are of both spins, and are converged to about 5%, except beside narrow peaks and in dips. Those at the Fermi level are averaged over about 0.1 eV, so beside a steep edge they take in its tail.", "The rest of the states lies in shells that aren't named, such as most elements' outer s, or in no orbital, as between the atoms. Most metals' empty p shells aren't projected on, so their neighbours' counts and shares take in part of that weight.", "The remaining notes are on the crystal's structure and ground state.", "r²SCAN can give a metal moments that are too large, or that the real one lacks, and can choose the wrong order."], "values": {"filled_shells": {"Ti 3d": {"electrons_per_atom": 2.9, "centre_eV": -2.58, "lower_mark_eV": -4.4, "upper_mark_eV": -1.0}, "Mn 3d": {"electrons_per_atom": 5.7, "centre_eV": -2.55, "lower_mark_eV": -4.4, "upper_mark_eV": -1.1}, "Co 3d": {"electrons_per_atom": 7.8, "centre_eV": -2.34, "lower_mark_eV": -4.0, "upper_mark_eV": -1.1}}, "states_at_the_fermi_level_per_eV_per_atom": 0.22, "mean_states_per_eV_per_atom_in_ranges_from_the_fermi_level": {"−1.5 to 0 eV": 0.98, "−0.3 to 0 eV": 0.26, "0 to 0.3 eV": 0.23, "0 to 1.5 eV": 0.79}, "shares_at_the_fermi_level_percent": {"Ti 3d": 31, "Co 3d": 20, "Mn 3d": 15, "the rest": 34}, "states_at_the_fermi_level_per_eV_per_atom_of_its_element": {"Ti 3d": 0.27, "Mn 3d": 0.13, "Co 3d": 0.091}}, "structure": {"cell": {"a": 4.069, "c": 3.014}, "sites": [["Ti", "1a", 0, 0, 0], ["Mn", "1c", 0.5, 0.5, 0], ["Co", "2e", 0, 0.5, 0.5]], "relaxed_in": "r²SCAN", "starting_structure": "a calculated one from the Open Quantum Materials Database"}, "ground_state": {"method": "r²SCAN", "program": "our DFT code", "energy_above_hull_meV_per_atom": 0, "magnetic_order": "ferrimagnetic"}, "notes_on_the_results": {"notes": ["Within 1.5 eV of the Fermi level the density of states, per eV and atom and averaged over about 0.1 eV, is highest (2.10) at −1.20 eV. Within 1.5 eV of the Fermi level it is lowest (0.21) at +0.05 eV."]}, "run_times": {"this_property": ["Our DFT code, r²SCAN single point with density of states (4 atoms, 972 k-points, 5,632-point k-mesh for the density of states, spin-polarised): 37 s on 4 vCPUs (AMD EPYC)."]}}